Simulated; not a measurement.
{"formula": "Na3Cr2H9", "space_group": "P-3m1", "property": "orbital make-up of the electronic states", "method": {"name": "r²SCAN, with Löwdin's projections of the states", "program": "our DFT code", "known_error": "In our tests on 61 crystals, our DFT code and VASP agreed within 0.05 eV on a centre and 1 point on a share nine times in ten, but another choice of orbitals often changes a share by 10 to 60% of itself, and typically moves a centre by 0.1 eV, or by 0.3 for an early metal's d and 0.7 for a metal's p."}, "notes": ["Our DFT code projects the states on free atoms' orbitals, made orthogonal by Löwdin's method, and our own script averages over energy, so counts and shares are approximate.", "A shell's centre is the mean energy of the middle 80% of its filled states, over all its element's atoms, and its marks are the means around their 10% and 90% points. Its count includes its share of the bonds, so a formally empty shell has one too.", "Energies are from the valence-band top, and states are counted down to −12 eV, or −17 for Cr 3d. A shell may have gaps between its marks, so its centre is a mean and needn't be a level. Weight in a distant band can pull a mark far out, and the centre too.", "The shares of the highest filled and the lowest empty state are means over any states that are degenerate with them. Those within 0.3 eV can differ, since a flatter band nearby can outweigh that state.", "The rest of the states lies in shells that aren't named, such as most elements' outer s, or in no orbital, as between the atoms. Most metals' empty p shells aren't projected on, so their neighbours' counts and shares take in part of that weight.", "The remaining notes are on the crystal's structure and ground state.", "r²SCAN can choose the wrong magnetic order, or give one to a crystal that really has none."], "caution": "The crystal's structure or ground state is in some doubt; see the notes after the results.", "values": {"filled_shells": {"Cr 3d": {"electrons_per_atom": 4.9, "centre_eV": -0.63, "lower_mark_eV": -2.6, "upper_mark_eV": 0.0}, "H 1s": {"electrons_per_atom": 1.3, "centre_eV": -1.89, "lower_mark_eV": -4.3, "upper_mark_eV": -0.7}}, "shares_within_0.3_eV_of_the_valence_band_top_percent": {"Cr 3d": 95, "H 1s": 4}, "shares_within_0.3_eV_of_the_conduction_band_bottom_percent": {"Cr 3d": 70, "H 1s": 18, "the rest": 12}, "shares_of_the_highest_filled_state_percent": {"Cr 3d": 94, "H 1s": 5, "the rest": 1}, "shares_of_the_lowest_empty_state_percent": {"Cr 3d": 64, "H 1s": 28, "the rest": 8}}, "structure": {"cell": {"a": 5.138, "c": 6.403}, "sites": [["Na", "1a", 0, 0, 0], ["Na", "2d", "1/3", "2/3", 0.3679], ["Cr", "2d", "1/3", "2/3", 0.8522], ["H", "3e", 0.5, 0, 0], ["H", "6i", 0.1843, 0.8157, 0.6952]], "relaxed_in": "r²SCAN", "starting_structure": "a calculated one from the Alexandria database"}, "ground_state": {"method": "r²SCAN", "program": "our DFT code", "energy_above_hull_meV_per_atom": 3, "magnetic_order": "antiferromagnetic"}, "notes_on_the_results": {"notes": ["The remaining notes are on the crystal's structure and ground state.", "Without a U, the gap in r²SCAN of a compound with moments on an open d shell can be several times too narrow."]}, "run_times": {"this_property": ["Our DFT code, r²SCAN single point with density of states (14 atoms, 144 k-points, 1,521-point k-mesh for the density of states, spin-polarised): 14 s on 16 vCPUs (AMD EPYC)."]}}